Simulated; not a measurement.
{"formula": "La6Au5Sn", "space_group": "Cmmm", "property": "orbital make-up of the electronic states", "method": {"name": "r²SCAN, with Löwdin's projections of the states", "program": "our DFT code", "known_error": "In our tests on 61 crystals, our DFT code and VASP agreed within 0.05 eV on a centre and 1 point on a share nine times in ten, but another choice of orbitals often changes a share by 10 to 60% of itself, and typically moves a centre by 0.1 eV, or by 0.3 for an early metal's d and 0.7 for a metal's p."}, "notes": ["Our DFT code projects the states on free atoms' orbitals, made orthogonal by Löwdin's method, and our own script averages over energy, so counts and shares are approximate.", "A shell's centre is the mean energy of the middle 80% of its filled states, over all its element's atoms, and its marks are the means around their 10% and 90% points. Its count includes its share of the bonds, so a formally empty shell has one too.", "Energies are from the Fermi level, and states are counted down to −12 eV, or −17 for La 5d, Sn 5s and Sn 5p. A shell may have gaps between its marks, so its centre is a mean and needn't be a level. Weight in a distant band can pull a mark far out, and the centre too.", "Densities of states are of both spins, and are converged to about 5%, except beside narrow peaks and in dips. Those at the Fermi level are averaged over about 0.1 eV, so beside a steep edge they take in its tail.", "The rest of the states lies in shells that aren't named, such as most elements' outer s, or in no orbital, as between the atoms. Most metals' empty p shells aren't projected on, so their neighbours' counts and shares take in part of that weight.", "The d shell of La is wide enough to take in part of the neighbours' states, so its weight in the filled states and at the Fermi level can be too high.", "The f shell of La is empty in the free atom, so its count is mixed in from other states, and its weight in the filled states and at the Fermi level depends much on the projection.", "These states are calculated without spin–orbit coupling, which would split Au 5d and Sn 5p."], "values": {"filled_shells": {"La 5d": {"electrons_per_atom": 2.2, "centre_eV": -2.41, "lower_mark_eV": -5.3, "upper_mark_eV": -0.3}, "La 4f": {"electrons_per_atom": 0.2, "centre_eV": -1.94, "lower_mark_eV": -5.0, "upper_mark_eV": -0.2}, "Au 5d": {"electrons_per_atom": 9.6, "centre_eV": -4.86, "lower_mark_eV": -5.3, "upper_mark_eV": -4.2}, "Sn 5s": {"electrons_per_atom": 1.4, "centre_eV": -7.35, "lower_mark_eV": -7.7, "upper_mark_eV": -4.5}, "Sn 5p": {"electrons_per_atom": 2.9, "centre_eV": -1.87, "lower_mark_eV": -4.3, "upper_mark_eV": -0.7}}, "states_at_the_fermi_level_per_eV_per_atom": 0.69, "mean_states_per_eV_per_atom_in_ranges_from_the_fermi_level": {"−1.5 to 0 eV": 0.57, "−0.3 to 0 eV": 0.6, "0 to 0.3 eV": 1.07, "0 to 1.5 eV": 1.51}, "shares_at_the_fermi_level_percent": {"La 5d": 71, "La 4f": 8, "Au 5d": 4, "Sn 5p": 3, "the rest": 14}, "states_at_the_fermi_level_per_eV_per_atom_of_its_element": {"La 5d": 0.97, "La 4f": 0.11, "Au 5d": 0.069, "Sn 5s": 0.027, "Sn 5p": 0.22}}, "structure": {"cell": {"a": 5.336, "b": 16.141, "c": 7.662}, "sites": [["La", "4k", 0, 0, 0.239], ["La", "8n", 0, 0.3287, 0.2495], ["Au", "2b", 0.5, 0, 0], ["Au", "4i", 0, 0.167, 0], ["Au", "4j", 0, 0.1591, 0.5], ["Sn", "2c", 0.5, 0, 0.5]], "relaxed_in": "r²SCAN", "starting_structure": "a calculated one from the Alexandria database"}, "ground_state": {"method": "r²SCAN", "program": "our DFT code", "energy_above_hull_meV_per_atom": 76, "magnetic_order": "none"}, "notes_on_the_results": {"notes": ["Within 1.5 eV of the Fermi level the density of states, per eV and atom and averaged over about 0.1 eV, is highest (4.11) at the upper end of that range. Within 1.5 eV of the Fermi level it is lowest (0.34) at −1.15 eV."]}, "run_times": {"this_property": ["Our DFT code, r²SCAN single point with density of states (12 atoms, 245 k-points, 1,521-point k-mesh for the density of states): 63 s on 16 vCPUs (AMD EPYC)."]}}